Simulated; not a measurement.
{"formula": "Rb2SnH4", "space_group": "P2_1/m", "property": "band gap", "method": {"name": "HSE06, without phonons or spin–orbit coupling, but for the values that name the coupling", "program": "dft", "known_error": "In our tests on 150 semiconductors to which it gave 1 to 4 eV, HSE06 missed the measured gap by 0.3 eV on average, and was up to about 1 eV too narrow in ionic ones."}, "notes": ["The change that spin–orbit coupling makes to the gap is from HSE06 made self-consistent with it.", "Coordinates of k are in the reciprocal axes of the conventional cell."], "values": {"band_gap_eV": 2.79, "gap_type": "direct", "valence_top_at": "zone-boundary point k = (0, 0, 0.5)", "conduction_bottom_at": "zone-boundary point k = (0, 0, 0.5)", "least_direct_gap_eV": 2.79, "band_gap_with_spin_orbit_eV": 2.78, "least_direct_gap_with_spin_orbit_eV": 2.78}, "structure": {"cell": {"a": 5.026, "b": 5.993, "c": 10.777, "beta": 101.67}, "sites": [["Rb", "2e", 0.081, 0.25, 0.1653], ["Rb", "2e", 0.7677, 0.25, 0.5501], ["Sn", "2e", 0.4283, 0.25, 0.8753], ["H", "2e", 0.2132, 0.25, 0.424], ["H", "2e", 0.7833, 0.25, 0.8661], ["H", "4f", 0.3588, 0.0352, 0.7561]], "relaxed_in": "r²SCAN", "starting_structure": "a calculated one from the Alexandria database"}, "ground_state": {"method": "r²SCAN", "program": "dft", "energy_above_hull_meV_per_atom": 30, "band_gap_eV": 2.38, "band_gap_with_spin_orbit_eV": 2.36, "magnetic_order": "none"}, "run_times": {"this_property": ["HSE06 single point with band energies, 2 runs (14 atoms): 9 s (18 k-points, bands at 1 k-point) and 25 s (30 k-points, bands at 7 k-points) on 16 vCPUs (Intel Xeon).", "HSE06+SOC single point with band energies (14 atoms, 18 k-points, bands at 1 k-point): 71 s on 16 vCPUs (Intel Xeon).", "Together these used 28 vCPU-minutes."]}}